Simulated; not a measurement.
{"formula": "RbCuCl3", "space_group": "C2/c", "property": "dielectric response", "method": {"name": "r²SCAN+rVV10 finite displacements for the vibrations and the Born charges, by forces and Berry phases, and HSE06 perturbation theory for the electronic permittivity, at 0 K, in its magnetic order and averaged over that order's domains", "program": "dft", "known_error": "In our tests of this method on magnetic insulators in which HSE06 gave a value, most of them with a U, the electronic permittivity was typically 5% from the measured one (12 crystals, whose mean errors reached 10%), and the static one typically 7% (15, many measured at room temperature, whose mean errors reached 21%)."}, "notes": ["Perturbation theory here doesn't take r²SCAN with spin, so the electronic permittivity is HSE06's, on the same structure.", "The indices and the reflectance, at normal incidence, hold well below the gap and above the vibrations, and the polarisability is by Clausius and Mossotti's relation. A single permittivity is a mean over directions, and the single index and the reflectance follow from the mean electronic permittivity. The principal indices are listed lowest first, and the birefringence is their spread.", "Tensors have x along a and y in the plane of a and b, and a Born tensor is that of the atom at its site's listed position, with a row for each direction of the field. An element's sites are numbered in the structure's order.", "The listed frequencies are harmonic, at Γ and transverse, with each degenerate set given once. Stability away from Γ wasn't calculated.", "The remaining notes are on the crystal's structure and ground state.", "A real form can lie above another if it is made at high pressure or temperature. DFT can also misrank two forms, as r²SCAN puts rutile above anatase, and hcp Co above bcc.", "Without a U, the gap in r²SCAN+rVV10 of a compound with moments on an open d shell can be several times too narrow.", "r²SCAN+rVV10 can choose the wrong magnetic order, or give one to a crystal that really has none."], "caution": "Some of these results are doubtful; see the notes after them.", "structure": {"cell": {"a": 11.945, "b": 6.84, "c": 12.099, "beta": 90.53}, "sites": [["Rb", "8f", 0.1669, 0.4795, 0.3733], ["Cu", "4a", 0, 0, 0], ["Cu", "4e", 0, 0.9571, 0.25], ["Cl", "8f", 0.0745, 0.2025, 0.1377], ["Cl", "8f", 0.0847, 0.2764, 0.6434], ["Cl", "8f", 0.1645, 0.0181, 0.9052]], "relaxed_in": "r²SCAN+rVV10", "starting_structure": "a calculated one from the Materials Project"}, "values": {"static_permittivity": 7.06, "electronic_permittivity": 3.11, "ionic_permittivity": 3.95, "refractive_index": 1.76, "principal_refractive_indices": [1.715, 1.731, 1.843], "birefringence": 0.128, "reflectance_below_the_gap": 0.076, "electronic_polarisability_Å3_per_formula_unit": 12.2, "static_permittivity_tensor": [[6.49, 0, -0.54], [0, 6.07, 0], [-0.54, 0, 8.63]], "electronic_permittivity_tensor": [[3.04, 0, -0.19], [0, 3.0, 0], [-0.19, 0, 3.29]], "born_charges_e": [{"site": "Rb", "mean": 1.32, "tensor": [[1.37, -0.01, 0.07], [-0.01, 1.36, -0.01], [0.05, 0, 1.22]]}, {"site": "Cu1", "mean": 1.57, "tensor": [[1.46, 0.1, -0.16], [0.03, 1.02, -0.09], [0.18, 0.04, 2.22]]}, {"site": "Cu2", "mean": 1.56, "tensor": [[1.11, 0, -0.2], [0, 1.44, 0], [0, 0, 2.14]]}, {"site": "Cl1", "mean": -0.9, "tensor": [[-0.56, -0.25, -0.12], [-0.27, -0.92, 0.1], [-0.19, 0.08, -1.21]]}, {"site": "Cl2", "mean": -0.99, "tensor": [[-0.83, -0.31, 0.08], [-0.28, -1.05, 0.12], [-0.03, 0.13, -1.11]]}, {"site": "Cl3", "mean": -0.99, "tensor": [[-1.27, -0.02, 0.14], [0.03, -0.62, 0.14], [0.09, 0.13, -1.08]]}], "infrared_active_frequencies_cm-1": [38, 39, 52, 56, 71, 76, 80, 82, 85, 87, 96, 96, 98, 113, 135, 139, 152, 164, 166, 176, 179, 187, 190, 240, 246, 268, 275, 279, 299, 302], "permittivity_that_each_adds": [0.0, 0.38, 0.54, 0.09, 0.02, 0.62, 0.01, 0.29, 0.02, 0.05, 0.06, 0.43, 0.48, 0.02, 0.27, 0.03, 0.08, 0.05, 0.0, 0.02, 0.02, 0.02, 0.0, 0.2, 0.01, 0.0, 0.1, 0.14, 0.0, 0.01], "other_optical_frequencies_cm-1": [37, 37, 46, 61, 64, 68, 70, 75, 78, 88, 96, 106, 114, 124, 125, 138, 140, 162, 179, 181, 193, 196, 247, 255, 265, 281, 291], "highest_polar_longitudinal_frequency_cm-1": 307}, "ground_state": {"method": "r²SCAN+rVV10", "program": "dft", "energy_above_hull_meV_per_atom": 15, "magnetic_order": "antiferromagnetic"}, "notes_on_the_results": {"notes": ["Of the 3.95 that the ions add to the mean permittivity, 0.62 comes from the vibration at 76 cm⁻¹ (kinetic energy 46% Rb, 31% Cl and 23% Cu), 0.54 from that at 52 cm⁻¹ (50% Rb, 28% Cu and 22% Cl) and 0.48 from that at 98 cm⁻¹ (49% Cu and 45% Cl). The lowest vibration that adds 0.1 or more is at 39 cm⁻¹ (51% Rb, 35% Cl and 15% Cu), and adds 0.38. The polar vibrations' mean frequency, weighted by what each adds and taken over inverse squares, is 71 cm⁻¹.", "The lowest optical vibration's kinetic energy is 42% Rb, 40% Cl and 18% Cu, and the highest one's 60% Cl and 40% Cu.", "Where the gap without exact exchange is narrow or closed, as it is here, HSE06's electronic permittivity can be far off.", "The structure's symmetry forbids piezoelectricity.", "For comparison, the crystal was relaxed again and calculated wholly in PBEsol, with a U of 7 eV on Cu, without dispersion forces. Its volume there is 1.1% larger. Its gap on the k-mesh is then 0.87 eV. That gives a mean electronic permittivity of 4.25 and no firm static one, with the lowest vibration at 32 cm⁻¹. That relaxation, and any run in PBEsol with phonons or Berry phases, count in this record's times, but not in its values.", "The remaining notes are on the crystal's structure and ground state.", "The crystal lies 15 meV per atom above another structure of this formula, one from the Materials Project in space group I4/mcm."]}, "run_times": {"this_property": ["r²SCAN+rVV10 finite-difference Γ-point phonons with their ground state (40 atoms, 24 k-points, spin-polarised): 55 min on 16 vCPUs (Intel Xeon).", "r²SCAN+rVV10 single point with Berry-phase polarisation, 61 runs (40 atoms, 72 k-points, spin-polarised): 88 s to 7.2 min each on 16 vCPUs, summing to 4.4 h.", "HSE06 single point (40 atoms, 8 k-points, spin-polarised): 1.8 min on 16 vCPUs (AMD EPYC).", "HSE06 DFPT permittivity and Born charges with their ground state (40 atoms, 8 k-points, further k-points of its own for the field's response, spin-polarised): 54 min on 32 vCPUs (Intel Xeon).", "PBEsol+U single point, 4 runs (40 atoms, spin-polarised): from 13 s (12 k-points) to 35 s (48 k-points) on 16 vCPUs (AMD EPYC), summing to 98 s.", "PBEsol+U search for the lowest filling of the orbitals (40 atoms, 4 k-points, spin-polarised, light settings): 25 s on 4 vCPUs (AMD EPYC).", "PBEsol+U relaxation (40 atoms, 24 k-points, spin-polarised, 5 steps): 38 s on 16 vCPUs (AMD EPYC).", "PBEsol+U single point with band energies, 2 runs (40 atoms, 48 k-points, spin-polarised): 93 s (bands at 68 k-points) and 96 s (bands at 58 k-points) on 16 vCPUs (AMD EPYC).", "PBEsol+U DFPT Γ-point phonons, permittivity and Born charges with their ground state (40 atoms, 24 k-points, further k-points of its own for the field's response, spin-polarised): 43 min on 16 vCPUs (Intel Xeon).", "Together these used 127 vCPU-hours."]}}